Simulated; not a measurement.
{"formula": "CuNiF6", "space_group": "R-3", "property": "lattice thermal conductivity", "of": {"temperature_K": 600}, "method": {"name": "the phonons' Boltzmann equation with three-phonon, four-phonon and isotope scattering but none by spins, and wave-like tunnelling between branches, on forces from r²SCAN+U", "program": "The DFT code, phono3py 4.13 and FourPhonon 1.3, with our own scripts for the force constants"}, "notes": ["The crystal is taken as perfectly ordered, and any mixing of its elements on one kind of site, as in a solid solution, would usually lower the conductivity, and greatly if their masses differ widely.", "The conductivity is a mean over directions, for the perfect lattice as it is at 0 K, whether or not that survives to this temperature.", "The force constants were fitted to the forces in 170 randomly displaced supercells, with Born charges found by perturbation theory with PBEsol+U, on the crystal as relaxed in that.", "The strongest bonds set the cubic forces' share, which says little of a loosely held atom.", "The carriers' medians are weighted by the heat that each mode carries, and that of the free path needn't be the product of the other two. These medians follow whichever modes still carry the heat, so more scattering can raise them.", "Branches are counted from the lowest at each wavevector.", "The phonons' mesh has 1,089 wavevectors, and a listed mode's share of the heat is that of all its equivalent wavevectors together. The modes nearest Γ also stand for the longer waves that the mesh misses, so their shares, and those of the lowest frequencies, depend on the mesh.", "Tunnelling between branches is in the conductivity, and is left out of the shares of the heat and of the medians. Tunnelling isn't calculated again for any figure in grains, with one isotope or without four-phonon scattering.", "The grains' walls are taken to scatter every phonon.", "The heat capacity and the diffusivity too are the vibrations' alone.", "Wavevectors q are in the reciprocal axes of the conventional cell.", "The remaining notes are on the crystal's structure and ground state.", "r²SCAN+U can choose the wrong magnetic order, or give one to a crystal that really has none."], "caution": "Some of these results are doubtful; see the notes after them.", "values": {"conductivity_W_per_m_K": 5.6, "conductivity_by_axis_W_per_m_K": {"a": 4.9, "b": 4.9, "c": 7.1}, "isotopically_pure_conductivity_W_per_m_K": 5.6, "conductivity_in_100_nm_grains_W_per_m_K": 4.8, "lattice_thermal_diffusivity_mm2_per_s": 1.6, "isochoric_heat_capacity_MJ_per_m3_K": 3.5, "heat_carriers": {"median_free_path_nm": 10, "median_speed_km_per_s": 3.3, "median_lifetime_ps": 2.7, "percent_of_heat_capacity_that_carries_half_the_heat": 2.3}, "frequency_below_which_heat_is_carried_cm-1": {"50%": 87, "90%": 244}, "percent_of_heat_by_frequency_cm-1": {"0 to 50": 27, "50 to 100": 33, "100 to 150": 21, "150 to 200": 6, "200 to 250": 4, "250 to 300": 2, "300 to 350": 2, "350 to 400": 3, "over 400": 2}, "percent_of_heat_by_branch": {"1": 35, "2": 29, "3": 16, "4": 1, "5": 1, "6": 2, "7 to 24": 16}, "modes_that_carry_the_most_heat": [{"branch": 1, "at": "q = (1/11, 0, 0)", "equivalent_wavevectors": 6, "frequency_cm-1": 23, "speed_km_per_s": 4.3, "lifetime_ps": 27, "percent_of_heat": 4.1}, {"branch": 2, "at": "q = (1/11, 0, 0)", "equivalent_wavevectors": 6, "frequency_cm-1": 25, "speed_km_per_s": 3.9, "lifetime_ps": 30, "percent_of_heat": 3.7}, {"branch": 2, "at": "q = (0, 1/11, 1/3)", "equivalent_wavevectors": 6, "frequency_cm-1": 34, "speed_km_per_s": 3.9, "lifetime_ps": 21, "percent_of_heat": 2.7}, {"branch": 3, "at": "q = (1/11, 0, 0)", "equivalent_wavevectors": 6, "frequency_cm-1": 36, "speed_km_per_s": 5.9, "lifetime_ps": 9.0, "percent_of_heat": 2.5}, {"branch": 1, "at": "q = (1/11, 0, 1/3)", "equivalent_wavevectors": 6, "frequency_cm-1": 28, "speed_km_per_s": 2.5, "lifetime_ps": 29, "percent_of_heat": 1.6}, {"branch": 1, "at": "q = (0, 1/11, 1/3)", "equivalent_wavevectors": 6, "frequency_cm-1": 31, "speed_km_per_s": 3.1, "lifetime_ps": 16, "percent_of_heat": 1.3}, {"branch": 3, "at": "q = (0, 0, 1/3)", "equivalent_wavevectors": 2, "frequency_cm-1": 47, "speed_km_per_s": 5.4, "lifetime_ps": 10.0, "percent_of_heat": 1.1}, {"branch": 1, "at": "q = (2/11, −1/11, 1/3)", "equivalent_wavevectors": 6, "frequency_cm-1": 41, "speed_km_per_s": 3.4, "lifetime_ps": 13, "percent_of_heat": 1.0}], "heat_capacity_weighted_anharmonic_linewidth_percent_of_frequency": 4.4, "cubic_forces_at_classical_thermal_displacements_percent_of_harmonic": 27, "four_phonon_percent_of_heat_carrying_phonons_scattering": 13, "tunnelling_percent_of_conductivity": 11}, "structure": {"cell": {"a": 4.894, "c": 12.991}, "sites": [["Cu", "3a", 0, 0, 0], ["Ni", "3b", 0, 0, 0.5], ["F", "18f", -0.0011, 0.3725, 0.2499]], "relaxed_in": "r²SCAN+U (U = 2.4 eV on Ni)", "starting_structure": "a calculated one from the Materials Cloud three-dimensional crystals database, as copied in the data set Massive Atomic Diversity"}, "ground_state": {"method": "r²SCAN+U", "program": "dft", "energy_above_hull_meV_per_atom": 21, "magnetic_order": "ferrimagnetic", "kind_of_order_is_decided_in_this_method": false}, "notes_on_the_results": {"notes": ["The forces are those of its ferrimagnetic order at 0 K. Heat that the spins carry is left out, and so is their scattering of phonons. In our test at 300 K, MnF₂, MnO and MnTe, and NiO and Fe₂O₃ with a U, came out at 0.7 to 1.4 times their measured conductivities, but Cr₂O₃ at 3.4 times.", "The conductivity would be 14% higher without four-phonon scattering, and 1% lower in the relaxation-time approximation.", "Our own correction for the longest sound waves, which phono3py's mesh samples poorly, gives 8% of the conductivity.", "At 600 K its phonons are strongly damped. Heat then also shifts their frequencies, which is left out, and can change the value by a third or more.", "A separate calculation of its harmonic spectrum, by frozen waves, found no imaginary mode at its own wavevectors.", "The remaining notes are on the crystal's structure and ground state.", "The crystal has moments on Cu, which has no U, and in our tests on such compounds the gap in r²SCAN+U was typically a third of HSE06's."], "on_the_method": {"known_error": "In our test of r²SCAN near 300 K on 7 crystals with such strongly damped phonons, it was typically a factor of 1.4 from the measured value, and mostly too low. None of those was a metal or a magnet, or held hydrogen."}}, "run_times": {"this_property": ["Drawing of randomly displaced supercells: 2 s on 4 vCPUs (AMD EPYC).", "r²SCAN+U single point, 173 runs (spin-polarised): from 27 s (24 atoms, 24 k-points) to 14 min (40 atoms, 16 k-points) on 16 vCPUs, summing to 6.8 h.", "r²SCAN+U single point (40 atoms, 50 k-points, spin-polarised): 14 min on 32 vCPUs (Intel Xeon).", "r²SCAN+U single point, with its SCF unconverged (40 atoms, 50 k-points, spin-polarised): 11 min on 16 vCPUs (AMD EPYC).", "PBEsol+U single point, 9 runs (8 atoms, spin-polarised): from 4 s (4×4×4 k-mesh, light settings) to 37 s (100 k-points) on 4 vCPUs (Intel Xeon), summing to 3.1 min.", "PBEsol+U search for the lowest filling of the orbitals, 2 runs (8 atoms, 3×3×3 k-mesh, spin-polarised, light settings): 3 to 79 s each on 4 vCPUs (Intel Xeon).", "PBEsol+U relaxation (8 atoms, 100 k-points, spin-polarised, 5 steps): 23 s on 4 vCPUs (Intel Xeon).", "PBEsol+U single point with band energies, 3 runs (8 atoms, 432 k-points, spin-polarised): from 22 s (bands at 148 k-points) to 22 s (bands at 15 k-points) on 4 vCPUs (Intel Xeon), summing to 66 s.", "PBEsol+U DFPT permittivity and Born charges with their ground state (8 atoms, 196 k-points, 256-point k-mesh for the field's response in a reduced basis, spin-polarised): 3.1 min on 16 vCPUs (Intel Xeon).", "phono3py and FourPhonon, phonon Boltzmann transport with three-phonon scattering and randomly sampled four-phonon processes, after a fit of force constants to given forces (8 atoms, 1,089 three-phonon q-points): 5.4 min on 16 vCPUs (AMD EPYC).", "Together these used 121 vCPU-hours."]}}